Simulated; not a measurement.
{"formula": "Ba2CaMg3F12", "space_group": "R-3m", "property": "band gap under pressure", "method": {"name": "r²SCAN, from cells of slightly less and more volume with the shape and atoms relaxed, at 0 K", "program": "dft", "known_error": "In our tests of r²SCAN on nine mostly stiff crystals without moments, the gap's dE/d ln V was on average 1.0 eV from the measured one and its dE/dP 7 meV per GPa, though a soft crystal's error per GPa can be many times that."}, "notes": ["The remaining notes are on the crystal's structure and ground state.", "The gap of a halide in r²SCAN is typically 25 to 35% too narrow, by our tests."], "structure": {"cell": {"a": 7.183, "c": 16.701}, "sites": [["Ba", "6c", 0, 0, 0.3885], ["Ca", "3a", 0, 0, 0], ["Mg", "9d", 0.5, 0, 0.5], ["F", "18h", 0.1334, 0.8666, 0.1444], ["F", "18h", 0.1486, 0.8514, 0.7146]], "relaxed_in": "r²SCAN", "starting_structure": "a calculated one from the Alexandria database"}, "values": {"gap_slope_with_pressure_meV_per_GPa": 84.3, "gap_slope_with_log_volume_eV": -5.86, "least_direct_gap_slope_with_log_volume_eV": -5.53, "hydrostatic_bulk_modulus_GPa": 69.4}, "ground_state": {"method": "r²SCAN", "program": "dft", "energy_above_hull_meV_per_atom": 88, "band_gap_eV": 7.6, "magnetic_order": "none"}, "notes_on_the_results": {"notes": ["With 2% less and more volume (steps of 0.02 in ln V), and the shape and atoms relaxed, the pressure changes by +1.46 and −1.32 GPa, which is a bulk modulus of 69.4 GPa. Each 1% of volume changes a by 0.32% and c by 0.37%.", "The r²SCAN gap changes by +112 meV when squeezed and by −122 meV when stretched, so dE/d ln V is −5.86 eV and dE/dP is 84.3 meV per GPa.", "The least direct gap changes by +111 meV when squeezed and by −110 meV when stretched, so its dE/d ln V is −5.53 eV and its dE/dP is 79.6 meV per GPa."]}, "run_times": {"this_property": ["r²SCAN relaxation in a fixed cell, 5 runs (18 atoms, 196 k-points): from 7 s to 23 s (both of those: 3 steps) on 16 vCPUs (Intel Xeon), summing to 64 s.", "r²SCAN single point with band energies, 3 runs (18 atoms, 50 k-points): from 7 s (bands at 25 k-points) to 12 s (bands at 24 k-points) on 4 vCPUs (AMD EPYC), summing to 31 s.", "Together these used 19 vCPU-minutes."]}}